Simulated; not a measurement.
{"formula": "YbIr6Si4", "space_group": "P-6m2", "property": "magnetic ground state among collinear orders", "method": {"name": "r²SCAN", "program": "dft", "known_error": "On compounds of Ce, Yb and the actinides in our tests, it told rightly whether a magnet has a net moment or is an antiferromagnet in 29 of 41, and gave moments to 30 of 43 that have no magnetic order. Its competing phases and elements may have used any of our builds. Put on one zero, their energies agreed within 0.13 meV per atom in nine of ten, but about one magnetic run in fifty ended in another state."}, "notes": ["The moments are spins alone, and a site's is that within a sphere whose radius is about 0.4 of its atom's shortest bond.", "The values with spin–orbit coupling rest on a further run, with no atom moved and the spins started along c. All the others leave it out.", "r²SCAN binds trivalent Yb too weakly, by about 0.6 eV for each Yb atom beyond its usual error, and divalent YbCl₂ by 0.4, in our tests against measurement. It also puts Yb's filled 4f levels too high, which narrows the gap of a compound of divalent Yb or closes it.", "r²SCAN can give a metal moments that are too large, or that the real one lacks, and can choose the wrong order."], "caution": "Some of these results are doubtful; see the notes after them.", "structure": {"cell": {"a": 6.997, "c": 3.792}, "sites": [["Yb", "1a", 0, 0, 0], ["Ir", "3j", 0.5332, 0.4668, 0], ["Ir", "3k", 0.1983, 0.8017, 0.5], ["Si", "1c", "1/3", "2/3", 0], ["Si", "3k", 0.8045, 0.1955, 0.5]], "relaxed_in": "r²SCAN", "starting_structure": "a guess, made by putting other elements into another crystal's structure, and relaxing or resizing it with learned potentials"}, "values": {"magnetic_order": "antiferromagnetic", "kind_of_order_is_decided_in_this_method": true, "net_moment_μB_per_formula_unit": 0.0, "site_moments_μB": {"Yb": [0.43, -0.43]}, "with_spin_orbit": {"sizes_of_spin_moments_μB": {"Yb": 0.28}}, "without_it_on_the_same_k_points": {"sizes_of_spin_moments_μB": {"Yb": 0.41}}, "list_of_orders": [{"order": "the ground state's order (spins opposed in none of the Yb–Yb pairs at 3.79 Å and 2/3 at 7.00 Å)", "energy_meV_per_magnetic_atom": -30}, {"order": "spins opposed in all of the Yb–Yb pairs at 3.79 Å and 2/3 at 7.00 Å", "energy_meV_per_magnetic_atom": -29}, {"order": "parallel spins", "energy_meV_per_magnetic_atom": 0}, {"order": "spins opposed in all of the Yb–Yb pairs at 3.79 Å and none at 7.00 Å (0.3 μB on Yb)", "energy_meV_per_magnetic_atom": 5.8}]}, "ground_state": {"method": "r²SCAN", "program": "dft", "energy_above_hull_meV_per_atom": 0}, "notes_on_the_results": {"notes": ["By their coarse meshes of k-points, the list's energies can be several meV off.", "Spins are parallel out to 3.79 Å, and opposed in 2/3 of the Yb–Yb pairs at 7.00 Å and in none at 7.58 Å. The spins form alternating (100) layers, 6.1 Å apart.", "This is the lowest state found from five collinear starts. The list's distances and energies, per Yb, are from rougher runs with fewer k-points, on the structure relaxed from parallel spins. With the full k-points, and relaxed only where that promised a gain, this state lies 24 meV per Yb below parallel spins. Relaxing this order promised next to no gain, so its structure is the one to which the parallel start relaxed. The list leaves out the state without moments, which lies at +15.4.", "Spin–orbit coupling takes the ground state's density of states at the Fermi level from 0.67 to 0.87 per eV per atom. So large a change may come from a sharp peak, and is then unreliable."]}}